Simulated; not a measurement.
{"formula": "Ce5Th3N8", "space_group": "R-3m", "property": "orbital make-up of the electronic states", "method": {"name": "r²SCAN, with Löwdin's projections of the states", "program": "our DFT code", "known_error": "In our tests on 61 crystals, our DFT code and VASP agreed within 0.05 eV on a centre and 1 point on a share nine times in ten, but another choice of orbitals often changes a share by 10 to 60% of itself, and typically moves a centre by 0.1 eV, or by 0.3 for an early metal's d and 0.7 for a metal's p."}, "notes": ["Our DFT code projects the states on free atoms' orbitals, made orthogonal by Löwdin's method, and our own script averages over energy, so counts and shares are approximate.", "A shell's centre is the mean energy of the middle 80% of its filled states, over all its element's atoms, and its marks are the means around their 10% and 90% points. Its count includes its share of the bonds, so a formally empty shell has one too.", "What a shell has below the lowest energy that is counted, as in the 2s bands of N, O and F, is left out, so its count can be short.", "Energies are from the Fermi level, and states are counted down to −12 eV. A shell may have gaps between its marks, so its centre is a mean and needn't be a level. Weight in a distant band can pull a mark far out, and the centre too.", "Densities of states are of both spins, and are converged to about 5%, except beside narrow peaks and in dips. Those at the Fermi level are averaged over about 0.1 eV, so beside a steep edge they take in its tail.", "The rest of the states lies in shells that aren't named, such as most elements' outer s, or in no orbital, as between the atoms. Most metals' empty p shells aren't projected on, so their neighbours' counts and shares take in part of that weight.", "The d shells of Ce and Th are wide enough to take in part of the neighbours' states, so their weight in the filled states and at the Fermi level can be too high.", "The f shell of Th is empty in the free atom, so its count is mixed in from other states, and its weight in the filled states and at the Fermi level depends much on the projection.", "These states are calculated without spin–orbit coupling, which would split Ce 4f, Th 5f and Th 6d.", "The remaining notes are on the crystal's structure and ground state.", "r²SCAN leaves the 4f electron of trivalent Ce at the Fermi level, which can make an insulator a metal. A partly filled 4f shell has several states in r²SCAN, and a calculation can end in one that is up to 0.1 eV per atom above the lowest.", "r²SCAN can give a metal moments that are too large, or that the real one lacks, and can choose the wrong order."], "caution": "The crystal's structure or ground state is in some doubt; see the notes after the results.", "values": {"filled_shells": {"Ce 5d": {"electrons_per_atom": 1.7, "centre_eV": -2.73, "lower_mark_eV": -4.3, "upper_mark_eV": -0.4}, "Ce 4f": {"electrons_per_atom": 1.1, "centre_eV": -0.77, "lower_mark_eV": -3.1, "upper_mark_eV": -0.1}, "Th 6d": {"electrons_per_atom": 1.8, "centre_eV": -3.05, "lower_mark_eV": -4.4, "upper_mark_eV": -0.6}, "Th 5f": {"electrons_per_atom": 0.6, "centre_eV": -2.57, "lower_mark_eV": -4.0, "upper_mark_eV": -0.4}, "N 2p": {"electrons_per_atom": 3.9, "centre_eV": -3.16, "lower_mark_eV": -4.3, "upper_mark_eV": -2.1}}, "states_at_the_fermi_level_per_eV_per_atom": 0.75, "mean_states_per_eV_per_atom_in_ranges_from_the_fermi_level": {"−1.5 to 0 eV": 0.34, "−0.3 to 0 eV": 0.67, "0 to 0.3 eV": 0.54, "0 to 1.5 eV": 2.24}, "shares_at_the_fermi_level_percent": {"Ce 4f": 65, "Ce 5d": 18, "Th 6d": 8, "Th 5f": 5, "N 2p": 3, "the rest": 1}, "states_at_the_fermi_level_per_eV_per_atom_of_its_element": {"Ce 5d": 0.44, "Ce 4f": 1.55, "Th 6d": 0.33, "Th 5f": 0.2, "N 2p": 0.04}}, "structure": {"cell": {"a": 7.273, "c": 17.75}, "sites": [["Ce", "3a", 0, 0, 0], ["Ce", "3b", 0, 0, 0.5], ["Ce", "9d", 0.5, 0, 0.5], ["Th", "9e", 0.5, 0, 0], ["N", "6c", 0, 0, 0.2528], ["N", "18h", 0.1686, 0.8314, 0.0814]], "relaxed_in": "r²SCAN", "starting_structure": "a calculated one from the Alexandria database"}, "ground_state": {"method": "r²SCAN", "program": "our DFT code", "energy_above_hull_meV_per_atom": 2, "magnetic_order": "ferromagnetic", "kind_of_order_is_decided_in_this_method": false}, "notes_on_the_results": {"notes": ["Within 1.5 eV of the Fermi level the density of states, per eV and atom and averaged over about 0.1 eV, is highest (4.32) at +1.40 eV. Within 1.5 eV of the Fermi level it is lowest (0.094) at −1.30 eV.", "The remaining notes are on the crystal's structure and ground state.", "The magnetic order is undecided, since the lowest states are too close to rank with confidence."]}, "run_times": {"this_property": ["Our DFT code, r²SCAN single point with density of states (16 atoms, 6×6×6 k-mesh, 11×11×11 k-mesh for the density of states, spin-polarised): 60 s on 16 vCPUs (AMD EPYC)."]}}